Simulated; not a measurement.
{"formula": "LiSn2As2", "space_group": "R-3m", "property": "relaxed structure and ground state", "method": {"name": "r²SCANh", "program": "dft", "in_general": "The crystal is relaxed with density functional theory in a plane-wave PAW code, using r²SCANh, a hybrid of r²SCAN with a tenth of exact exchange, with spin. DFT starts from a learned potential's guess (PET-MAD or PET-OMat) where that lies near the starting structure, and from the starting structure too where the guess goes far. A few collinear magnetic orders are tried wherever a moment survives, and the relaxation keeps the starting symmetry unless such an order lowers it. All this is at 0 K, for perfectly ordered crystals, without zero-point energy, spin–orbit coupling, a Hubbard U or long-range dispersion forces. Here r²SCAN relaxes each crystal first and searches its magnetic orders. r²SCANh then relaxes it again on a coarser k-mesh, and its energy is corrected to the usual mesh by the change that r²SCAN shows between the two. That leaves an error of about 2 meV per atom in an insulator, and up to 20 in a metal. Where both functionals give a crystal no moments and a gap of over 0.15 eV, and r²SCAN shows that the coarser mesh displaces its structure, that is corrected in the same way.", "caveats": ["The real crystal has Sn in place of some of this Li. This is the ideal LiSn₂As₂."]}, "notes": ["r²SCANh began from r²SCAN's result, and ran on a coarser k-mesh. Its energy is corrected to the usual mesh by the change that r²SCAN shows between the two, which in a metal leaves it uncertain by 5 to 20 meV per atom."], "values": {"volume_Å3_per_atom": 23.83, "density_g_per_cm3": 5.49, "formation_energy_eV_per_atom": -0.28, "band_gap_eV": 0.0, "magnetic_order": "none"}, "structure": {"cell": {"a": 3.974, "c": 26.144}, "sites": [["Li", "3a", 0, 0, 0], ["Sn", "6c", 0, 0, 0.2134], ["As", "6c", 0, 0, 0.4006]], "relaxed_in": "r²SCANh", "starting_structure": "a calculated one, made by putting other elements into a structure from the Materials Project or the Crystallography Open Database and relaxing it with the learned potential PET-OMat", "before_relaxation": {"space_group": "R-3m", "cell": {"a": 4.015, "c": 26.041}, "sites": [["Li", "3a", 0, 0, 0], ["Sn", "6c", 0, 0, 0.2144], ["As", "6c", 0, 0, 0.3977]]}}, "notes_on_the_results": {"notes": ["Relaxed LiSn₂As₂: space group R-3m, 5 atoms in the primitive cell, 23.83 Å³ per atom, 5.49 g/cm³", "Neighbours: Li has 6 As at 2.89 Å [LiAs₆ octahedron, angles 87 to 93°]. Sn has 3 As at 2.67 Å and 3 Sn at 3.35 Å. As has 3 Sn at 2.67 Å and 3 Li at 2.89 Å. The shortest Li–Sn distance is 3.88 Å and Li–Li 3.97 Å.", "The strongest bonds, judged by their lengths, form layers, and the shortest contact between those is Sn–Sn at 3.35 Å.", "Formation energy: −0.280 eV per atom, from bcc Li (space group Im-3m), grey Sn (space group Fd-3m) and grey As (space group R-3m).", "Magnetism: no moments.", "r²SCAN had relaxed the crystal to 23.77 Å³ per atom.", "Band gap (r²SCANh): none, so it is a metal."]}, "run_times": {"this_calculation": ["The learned potential PET-MAD, first guess at the structure, which DFT may not use (5 atoms): 10 s on 4 vCPUs (Intel Xeon).", "r²SCAN single point, 5 runs (5 atoms): from 4 s (100 k-points, spin-polarised) to 8 s (800 k-points) on 4 vCPUs (AMD EPYC), summing to 27 s.", "r²SCAN relaxation (5 atoms, 392 k-points, 9 steps): 13 s on 4 vCPUs (AMD EPYC).", "r²SCAN relaxation (5 atoms, 800 k-points, 5 steps): 11 s on 16 vCPUs (Intel Xeon).", "r²SCANh relaxation (5 atoms, 100 k-points, 7 steps): 7.9 min on 16 vCPUs (Intel Xeon).", "Together these used 2.2 vCPU-hours."]}}